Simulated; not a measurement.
{"formula": "RhPS", "space_group": "Pca2_1", "property": "spin–orbit splittings at the band edges", "method": {"name": "r²SCAN with spin–orbit coupling", "program": "dft", "known_error": "In our tests on 11 semiconductors with no atom heavier than tellurium, r²SCAN's split-off energies were typically 5% under the measured ones (in Carrier and Wei, arXiv:cond-mat/0403409), while its gaps are usually too narrow, and its spin splittings have had only one test against measurement (Sakano et al., arXiv:1205.3005)."}, "notes": ["The bands, and so the gap, were made self-consistent with spin–orbit coupling, with no atom moved.", "Coordinates of k are in the reciprocal axes of the conventional cell.", "The remaining notes are on the crystal's structure and ground state.", "The gap in r²SCAN is typically 20 to 30% too narrow, by our tests."], "values": {"r²SCAN_gap_without_the_coupling_eV": 1.63, "r²SCAN_gap_with_the_coupling_eV": 1.6, "valence_top_at": "near k = (0.37, 0.5, 0)", "conduction_bottom_at": "near k = (0.39, 0.49, 0.39)", "valence_spin_splitting_meV": 38, "conduction_spin_splitting_meV": 26}, "structure": {"cell": {"a": 5.661, "b": 5.698, "c": 5.641}, "sites": [["Rh", "4a", 0.0091, 0.2408, 0], ["P", "4a", 0.1094, 0.1342, 0.387], ["S", "4a", 0.1096, 0.6431, 0.1043]], "relaxed_in": "r²SCAN", "starting_structure": "a calculated one from the Open Quantum Materials Database"}, "ground_state": {"method": "r²SCAN", "program": "dft", "energy_above_hull_meV_per_atom": 0, "magnetic_order": "none"}, "notes_on_the_results": {"notes": ["Without the coupling, neither edge is a threefold level that lies clear of the other bands, so no split-off energy is given.", "Spins at the valence edge: the band's two branches lie 38 meV apart. The edge lies 0.139 Å⁻¹ from the zone-boundary point k = (0.5, 0.5, 0), where time reversal makes them meet, and 137 meV higher than the band there. That is more than the splitting, so the edge has been moved by something else, and no linear coefficient describes it. Close to that point the band's branches part by 2αk, with α of 0.87 eV Å along [1 0 0] and next to nothing across it, which doesn't count as the edge's.", "Spins at the conduction edge: the band's two branches lie 26 meV apart. The edge lies 0.172 Å⁻¹ from the zone-boundary point k = (0.5, 0.5, 0.5), where time reversal makes them meet, and 260 meV lower than the band there. That is more than the splitting, so the edge has been moved by something else, and no linear coefficient describes it."]}, "run_times": {"this_property": ["r²SCAN+SOC single point with band energies (12 atoms, 54 k-points, with a search for the band edges over many further k-points): 36 s on 16 vCPUs (AMD EPYC)."]}}